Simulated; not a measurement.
{"formula": "Sc5Ni2Ru", "space_group": "I4/mcm", "property": "plasma frequency and Fermi velocity", "method": {"name": "r²SCAN", "program": "The DFT code and BoltzTraP2 26.3.1", "known_error": "In our tests on 28 metals, its plasma frequencies missed the measured ones by 13% in the median and were mostly too high, most of all in the magnets Fe and FeSn, at 1.7 and 2.6 times the measured."}, "notes": ["BoltzTraP2 interpolated the bands from 1221 irreducible k-points. The sums over the Fermi surface are at 300 K, without spin–orbit coupling. The plasma frequency is Drude's, unscreened. All electrons are taken to have one mean free path λ, which isn't calculated. Correlations that make electrons heavier are left out."], "values": {"plasma_frequency_eV": 1.94, "rms_fermi_velocity_1e5_m_per_s": 1.8, "resistivity_times_mean_free_path_1e-16_ohm_m2": 26.9, "lowest_plasma_frequency_eV": 1.77, "highest_plasma_frequency_eV": 2.02, "resistivity_times_mean_free_path_along_best_axis_1e-16_ohm_m2": 25.9, "resistivity_times_mean_free_path_along_worst_axis_1e-16_ohm_m2": 29.1}, "structure": {"cell": {"a": 6.515, "c": 13.891}, "sites": [["Sc", "4c", 0, 0, 0], ["Sc", "16l", 0.1764, 0.6764, 0.1479], ["Ni", "8h", 0.3777, 0.8777, 0], ["Ru", "4a", 0, 0, 0.25]], "relaxed_in": "r²SCAN", "starting_structure": "a calculated one from the Alexandria database"}, "ground_state": {"method": "r²SCAN", "program": "dft", "energy_above_hull_meV_per_atom": 17, "magnetic_order": "none"}, "notes_on_the_results": {"notes": ["The plasma frequency is 2.02 eV in the ab plane and 1.77 along c, with a root mean square of 1.94. On their own k-mesh, these sums have 0.82 states per eV and atom at the Fermi level.", "The resistivity times λ is 25.9 × 10⁻¹⁶ Ω m² in the ab plane and 29.1 along c, with a harmonic mean of 26.9."]}, "run_times": {"this_property": ["r²SCAN single point with band energies, 10 runs (16 atoms, 147 k-points): from 9 s (bands at 30 k-points) to 51 s (bands at 610 k-points) on 16 vCPUs (AMD EPYC), summing to 6.0 min.", "BoltzTraP2, band interpolation and Boltzmann transport, 5 runs (16 atoms, 9 bands): from 3 s (30 irreducible k-points) to 12 s (1,221 irreducible k-points) on 4 vCPUs (Intel Xeon), summing to 26 s.", "Together these used 98 vCPU-minutes."]}}